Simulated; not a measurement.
{"material": "amorphous Ge₂₅Ga₁₉Se₄₆Te₁₀", "family": "infrared chalcogenide glasses", "design": {"base": "Se", "second": "Te", "second_percent": 10, "third": "Ge", "third_percent": 25, "fourth": "Ga", "fourth_percent": 19}, "nominal_atomic_percent": {"Ga": 19.0, "Ge": 25.0, "Se": 46.0, "Te": 10.0}, "method": "One cell of this glass, which learned potentials quenched from the melt and DFT then relaxed. One cell's values scatter about the glass's. The melts were cooled under a load, which was chosen to bring six trial glasses near their measured densities. So fast a quench leaves more disorder than a real glass has, and the composition may really crystallise or unmix. VASP then calculated the cells in r²SCAN+rVV10 at one k-point, without spin. A cell counts as relaxed if no force is over 0.15 eV/Å. A learned potential proposes how the ions follow a strain or a field, and directions in which it slides are pinned. That can leave one cell's modulus a fifth too high. The moduli are Voigt's averages, an upper bound. Neighbours are counted within 0.4 Å of the sum of their covalent radii but not across four-membered rings, and their means are over the atoms. The mean bond length averages each kind of bond's median. The formation energy is from the elements' crystals and molecules, whose runs had their own cutoff and k-meshes, with no correction. The electrons' responses are plain r²SCAN's. The spectrum is of independent electrons on a finer mesh, with the empty bands raised by HSE06's shift. Tauc's line is fitted where α is 100,000 to 400,000 per cm. The index is at 1550 nm, from that spectrum alone. The index leaves out the defects' absorption, below the Tauc gap or under 0.25 eV in r²SCAN. A nearly gapless cell's index can be a fifth from the others'.", "check_against_measurements": {"summary": "Against measurements on chalcogenide films and glasses, this method's mean error, and its root-mean-square error in a change, were: density 3% low and 4% (32 cases, and 1 with no value); Young's modulus 14% low and 20% (32 cases); index 7% high and 11% (18 cases); dielectric constant κ 4% high and 24% (8 cases, and 2 with no value); Tauc gap 22% low and 29% (27 cases). Over amorphous materials of all sorts, they were 1% high and 2% for 50 bond lengths, and 1% high and 13% for 53 coordination numbers. Between like materials the Tauc gap did no better than predicting no change. There were too few cases to judge dielectric constant κ. No formation energy or thermal conductivity was compared.", "properties": {"density": {"bar": "met", "least_change_taken_as_resolved": "10%"}, "Young's modulus": {"bar": "missed, with an error in a change of 20%, against a bar of 13% and 44% for predicting no change", "least_change_taken_as_resolved": "22%"}, "refractive index": {"bar": "missed, with an error in a change of 11%, against a bar of 3.5% and 22% for predicting no change", "least_change_taken_as_resolved": "13%"}, "mean bond length": {"bar": "missed, with an error in a change of 2.7% among films, against a bar of 2% and 22% for predicting no change", "least_change_taken_as_resolved": "4%"}, "mean coordination number": {"bar": "missed, with an error in a change of 13% (15% among films), against a bar of 10% and 69% for predicting no change", "least_change_taken_as_resolved": "17%"}}, "failed": {"Tauc gap, between like materials": "an error in a change of 29%, against a bar of 9% and 24% for predicting no change"}}, "atoms_in_the_cell": {"Ga": 18, "Ge": 24, "Se": 44, "Te": 10}, "density_g_per_cm3": 4.987, "youngs_modulus_gpa": 34.312, "mean_coordination": 3.062, "mean_bond_length_angstrom": 2.529, "formation_energy_ev_per_atom": -0.311, "bulk_modulus_gpa": 24.392, "shear_modulus_gpa": 13.556, "failures": [], "structure_from_the_learned_potential": {"cubic_cell_side_angstrom": 13.822, "positions_angstrom": {"Ga": [[12.316, 2.696, 11.919], [7.258, 5.327, 1.667], [9.425, 1.887, 0.669], [5.229, 2.644, 6.328], [1.543, 2.093, 3.971], [4.959, 5.208, 8.675], [3.8, 10.204, 10.083], [0.824, 10.864, 8.065], [2.438, 13.572, 10.724], [10.716, 9.229, 7.957], [0.756, 11.204, 11.961], [3.521, 3.09, 11.66], [4.789, 13.804, 3.598], [6.447, 11.599, 4.814], [12.436, 0.247, 2.647], [12.36, 10.8, 4.823], [1.213, 1.008, 0.081], [8.049, 10.588, 10.789]], "Ge": [[11.338, 5.955, 1.912], [5.26, 2.477, 0.921], [13.166, 9.606, 1.6], [2.991, 5.392, 4.826], [9.951, 8.254, 13.382], [7.755, 7.034, 8.821], [10.408, 2.736, 4.42], [11.193, 0.806, 8.735], [6.5, 5.026, 11.646], [10.267, 13.51, 11.073], [1.837, 8.76, 4.848], [12.695, 3.607, 5.219], [7.551, 12.868, 2.182], [4.287, 12.505, 7.536], [5.538, 5.86, 5.319], [12.698, 0.121, 6.632], [11.518, 4.168, 8.488], [4.668, 7.56, 1.956], [0.102, 8.044, 10.27], [10.135, 7.88, 4.763], [6.348, 8.179, 12.794], [7.933, 13.539, 7.817], [12.044, 8.401, 11.941], [12.931, 5.124, 11.767]], "Se": [[1.045, 0.228, 2.509], [2.325, 3.09, 13.789], [3.029, 9.979, 7.82], [4.493, 12.474, 10.258], [4.065, 5.469, 10.944], [2.059, 9.175, 11.514], [9.918, 2.574, 7.613], [2.309, 12.757, 13.069], [9.294, 13.311, 0.702], [10.839, 8.542, 1.795], [12.505, 10.623, 12.976], [2.024, 6.912, 6.398], [9.955, 5.585, 3.963], [4.049, 11.806, 4.581], [3.989, 2.174, 4.105], [5.037, 5.496, 0.745], [8.196, 9.956, 13.224], [10.28, 9.976, 10.163], [3.478, 3.932, 7.319], [13.284, 6.805, 13.426], [12.93, 2.433, 9.509], [7.216, 0.16, 4.34], [13.267, 8.829, 8.045], [0.397, 12.094, 5.96], [11.458, 2.422, 1.957], [11.923, 11.635, 2.554], [5.793, 1.018, 7.998], [0.344, 12.433, 9.863], [9.785, 7.136, 7.177], [0.732, 5.747, 10.072], [13.035, 8.539, 4.429], [7.874, 13.03, 10.416], [12.834, 5.289, 6.882], [5.65, 7.251, 7.414], [2.356, 1.938, 9.957], [7.242, 4.547, 9.201], [7.006, 4.002, 5.52], [7.67, 2.93, 2.023], [12.899, 0.669, 12.978], [2.513, 7.211, 2.865], [7.654, 10.663, 2.98], [0.505, 1.938, 6.232], [11.195, 0.27, 4.769], [6.003, 9.144, 10.432]], "Te": [[9.235, 5.713, 13.787], [5.999, 2.317, 12.08], [0.481, 4.373, 3.296], [6.931, 7.303, 3.471], [10.291, 11.147, 6.317], [10.775, 5.882, 10.349], [4.553, 9.577, 0.398], [6.692, 11.093, 7.345], [9.682, 2.365, 11.859], [5.261, 13.435, 1.03]]}}, "structure_relaxed_by_dft": {"cubic_cell_side_angstrom": 13.715, "positions_angstrom": {"Ga": [[12.214, 2.564, 11.766], [7.229, 5.287, 1.569], [9.41, 2.19, 0.614], [5.157, 2.604, 6.207], [1.481, 1.959, 3.827], [4.898, 5.186, 8.58], [3.855, 10.026, 10.081], [0.865, 10.739, 8.06], [2.462, 13.465, 10.632], [10.642, 9.188, 8.063], [0.797, 11.091, 11.957], [3.466, 3.117, 11.535], [4.788, 13.589, 3.464], [6.457, 11.403, 4.726], [11.95, 0.3, 2.394], [12.271, 10.623, 4.858], [1.146, 0.961, 0.065], [7.885, 10.688, 10.711]], "Ge": [[11.211, 6.001, 1.946], [5.198, 2.478, 0.885], [12.95, 9.381, 1.644], [2.924, 5.278, 4.762], [9.53, 8.183, 13.031], [7.724, 6.958, 8.859], [10.278, 2.832, 4.385], [11.104, 0.758, 8.52], [6.528, 5.029, 11.537], [10.212, 13.343, 10.812], [1.707, 8.666, 4.783], [12.609, 3.56, 5.169], [7.768, 12.788, 2.235], [4.214, 12.308, 7.447], [5.452, 5.831, 5.277], [12.528, 0.012, 6.447], [11.428, 4.134, 8.383], [4.566, 7.544, 1.917], [0.083, 7.925, 10.345], [9.995, 7.884, 4.758], [6.622, 8.785, 13.172], [7.835, 13.499, 7.58], [12.018, 8.13, 12.126], [12.899, 4.958, 11.699]], "Se": [[0.798, 0.158, 2.4], [2.164, 3.1, 13.602], [3.067, 9.807, 7.803], [4.505, 12.332, 10.15], [4.052, 5.475, 10.867], [2.071, 9.042, 11.508], [9.809, 2.561, 7.441], [2.383, 12.677, 12.977], [9.682, 13.454, 0.983], [10.534, 8.483, 1.625], [12.447, 10.473, 12.953], [2.026, 6.856, 6.357], [9.766, 5.585, 4.001], [4.056, 11.568, 4.431], [3.929, 2.048, 3.991], [4.957, 5.442, 0.713], [8.06, 10.801, 13.1], [10.078, 9.816, 10.253], [3.405, 3.919, 7.185], [13.316, 6.478, 13.477], [12.83, 2.36, 9.336], [7.148, 0.125, 4.353], [13.179, 8.733, 8.124], [0.464, 11.916, 5.918], [11.422, 2.74, 1.856], [11.838, 11.427, 2.637], [5.694, 1.016, 7.891], [0.358, 12.319, 9.838], [9.742, 7.145, 7.16], [0.779, 5.662, 10.001], [12.795, 8.322, 4.497], [7.8, 13.07, 10.135], [12.835, 5.228, 6.83], [5.65, 7.239, 7.419], [2.377, 1.918, 9.816], [7.172, 4.453, 9.084], [6.942, 3.954, 5.431], [7.52, 2.867, 2.018], [12.74, 0.514, 12.824], [2.389, 7.179, 2.797], [7.871, 10.564, 2.976], [0.471, 1.827, 6.096], [10.927, 0.283, 4.644], [6.021, 8.975, 10.61]], "Te": [[9.32, 5.412, 13.713], [5.961, 2.349, 11.944], [0.494, 4.289, 3.219], [6.854, 7.264, 3.359], [10.324, 11.18, 6.476], [10.711, 5.791, 10.315], [4.475, 9.799, 0.696], [6.665, 10.969, 7.272], [9.589, 2.298, 11.639], [5.516, 13.287, 0.915]]}}, "run_times": ["melt and quench on a learned NEP in LAMMPS, and an anneal on PET-MAD-S 1.6, 6 runs (96 to 104 atoms): 964 to 1,099 s each on 4 vCPUs (AMD EPYC).", "r²SCAN+rVV10 relaxation in VASP, 6 runs (96 to 104 atoms): 413 to 1,476 s each on 16 vCPUs (AMD EPYC, Intel Xeon).", "r²SCAN response to a field in VASP, 4 runs (96 to 104 atoms): 1,507 to 2,347 s each on 16 vCPUs (AMD EPYC, Intel Xeon).", "r²SCAN+rVV10 force constants in VASP, 4 runs (96 to 104 atoms): 477 to 585 s each on 16 vCPUs (AMD EPYC).", "r²SCAN+rVV10 elastic constants in VASP, 6 runs (96 to 104 atoms): 597 to 1,127 s each on 16 vCPUs (AMD EPYC).", "HSE06 levels in VASP, 4 runs (96 to 104 atoms): 190 to 247 s each on 16 vCPUs (AMD EPYC).", "r²SCAN optical spectrum in VASP, 4 runs (96 to 104 atoms): 285 to 758 s each on 16 vCPUs (AMD EPYC, Intel Xeon)."]}